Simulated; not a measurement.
{"formula": "TlInP2S6", "space_group": "P-1", "property": "band gap", "method": {"name": "HSE06, without phonons or spin–orbit coupling, but for the values that name the coupling", "program": "dft", "known_error": "In our tests on 150 semiconductors to which it gave 1 to 4 eV, HSE06 missed the measured gap by 0.3 eV on average, and was up to about 1 eV too narrow in ionic ones."}, "notes": ["HSE06's band edges were sought on its k-mesh, at points where the ground state's bands lie at or near their edges, and where its own levels pointed to a narrower gap. So a place that symmetry doesn't fix is usually taken from those bands, and is only rough.", "The change that spin–orbit coupling makes to the gap is from HSE06 made self-consistent with it.", "Coordinates of k are in the reciprocal axes of the conventional cell."], "structure": {"cell": {"a": 6.166, "b": 7.329, "c": 11.646, "alpha": 101.45, "beta": 93.53, "gamma": 112.22}, "sites": [["Tl", "2i", 0.1981, 0.323, 0.0387], ["In", "2i", 0.2945, 0.0752, 0.5924], ["P", "2i", 0.0712, 0.6527, 0.2981], ["P", "2i", 0.202, 0.9483, 0.2457], ["S", "2i", 0.0441, 0.2791, 0.5398], ["S", "2i", 0.0834, 0.9779, 0.7698], ["S", "2i", 0.1861, 0.5497, 0.8255], ["S", "2i", 0.3245, 0.9136, 0.0939], ["S", "2i", 0.3564, 0.5805, 0.3188], ["S", "2i", 0.4622, 0.1468, 0.3866]], "relaxed_in": "r²SCAN+rVV10", "starting_structure": "a calculated one from the Open Quantum Materials Database"}, "values": {"band_gap_eV": 2.77, "gap_type": "indirect", "valence_top_at": "zone-boundary point k = (0, 0.5, 0)", "conduction_bottom_at": "near k = (−0.5, 0.39, 0.33)", "least_direct_gap_eV": 2.93, "least_direct_gap_at": "near k = (−0.5, 0.44, 0.33)", "band_gap_with_spin_orbit_eV": 2.73, "least_direct_gap_with_spin_orbit_eV": 2.89}, "ground_state": {"method": "r²SCAN+rVV10", "program": "dft", "energy_above_hull_meV_per_atom": 0, "band_gap_eV": 2.25, "band_gap_with_spin_orbit_eV": 2.22, "magnetic_order": "none"}, "run_times": {"this_property": ["HSE06 single point with band energies (20 atoms, 24 k-points, bands at 7 k-points): 44 s on 32 vCPUs (Intel Xeon).", "HSE06 single point with band energies (20 atoms, 12 k-points, bands at 2 k-points): 23 s on 16 vCPUs (Intel Xeon).", "HSE06+SOC single point with band energies (20 atoms, 12 k-points, bands at 2 k-points): 2.5 min on 32 vCPUs (Intel Xeon).", "Together these used 1.8 vCPU-hours."]}}